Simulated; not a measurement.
{"formula": "KMnGa2(PO4)3·2H2O", "space_group": "C2/c", "property": "band gap", "method": {"name": "HSE06, without phonons or spin–orbit coupling", "program": "dft"}, "notes": ["Excitations within a partly filled d shell can absorb light far below this gap.", "The remaining notes are on the crystal's structure and ground state.", "r²SCAN+U can choose the wrong magnetic order, or give one to a crystal that really has none."], "caution": "The crystal's structure or ground state is in some doubt; see the notes after the results.", "structure": {"cell": {"a": 13.552, "b": 10.124, "c": 8.869, "beta": 107.56}, "sites": [["K", "4e", 0, 0.1382, 0.25], ["Mn", "4e", 0, 0.7829, 0.25], ["Ga", "8f", 0.1693, 0.4264, 0.5683], ["H", "8f", 0.144, 0.2661, 0.0576], ["H", "8f", 0.1504, 0.1175, 0.0126], ["P", "4e", 0, 0.4966, 0.25], ["P", "8f", 0.2125, 0.1261, 0.6802], ["O", "8f", 0.0591, 0.4036, 0.3833], ["O", "8f", 0.0704, 0.4065, 0.6955], ["O", "8f", 0.1046, 0.0964, 0.6877], ["O", "8f", 0.1027, 0.1918, 1.0015], ["O", "8f", 0.204, 0.4081, 0.1607], ["O", "8f", 0.2299, 0.0432, 0.5447], ["O", "8f", 0.2341, 0.2732, 0.6591]], "relaxed_in": "r²SCAN+U (U = 1.7 eV on Mn)", "starting_structure": "a measured one from the Crystallography Open Database"}, "values": {"band_gap_eV": 4.82, "gap_type": "direct", "valence_top_at": "Γ", "conduction_bottom_at": "Γ", "least_direct_gap_eV": 4.82, "sizes_of_the_largest_moments_within_atomic_spheres_μB": {"Mn": 4.19}}, "ground_state": {"method": "r²SCAN+U", "program": "dft", "energy_above_hull_meV_per_atom": 0, "band_gap_eV": 3.72, "magnetic_order": "ferromagnetic", "kind_of_order_is_decided_in_this_method": false}, "notes_on_the_results": {"notes": ["Both edges belong to the majority spin.", "The remaining notes are on the crystal's structure and ground state.", "The magnetic order is undecided, since the lowest states are too close to rank with confidence.", "The gap depends on the order: in r²SCAN+U and on the same k-points, another state, with opposed spins and no net moment, has a gap that is 0.07 eV wider."], "on_the_method": {"known_error": "We have no test on such salts of divalent manganese, and in our tests on ten ionic halides without moments, to which it gave 4 to 6 eV, HSE06 was 1.1 to 2.6 eV narrower than the measured band gap."}}, "run_times": {"this_property": ["HSE06 single point with band energies (50 atoms, 12 k-points, bands at 3 k-points, spin-polarised): 92 s on 16 vCPUs (AMD EPYC)."]}}